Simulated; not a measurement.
{"formula": "CuCrZrS4", "space_group": "P2", "property": "relaxed structure and formation energy", "method": {"name": "r²SCAN", "program": "dft", "known_error": "On compounds other than oxides and halides in our tests, it missed measured formation enthalpies by 0.06 eV per atom and volumes by 1.6% on average. Its competing phases and elements may have used any of our builds. Put on one zero, their energies agreed within 0.13 meV per atom in nine of ten, but about one magnetic run in fifty ended in another state."}, "notes": ["The hull is built from a list of measured and predicted phases of these elements, in the same method. Most of those were relaxed by a learned potential and then loosely by DFT, which in a few left the potential's cell as it was.", "In our tests the cohesive energies of 22 transition metals missed by 0.4 eV per atom on average, and a compound carries its elements' errors in proportion.", "A label such as Cu1 counts that element's sites, in the structure's order.", "The formation energy is relative to fcc Cu, antiferromagnetic bcc Cr, ω-Zr (lower in r²SCAN than its usual form) and orthorhombic S₈.", "The relaxed crystal is itself among the listed phases, one from the Materials Project.", "Its gap is called direct or indirect in the zone of the magnetic cell, which is twice as large as the crystal's primitive cell and folds its bands.", "r²SCAN can choose the wrong magnetic order, or give one to a crystal that really has none."], "caution": "Some of these results are doubtful; see the notes after them.", "structure": {"cell": {"a": 5.971, "b": 7.225, "c": 6.11, "beta": 97.44}, "sites": [["Cu", "1a", 0, 0, 0], ["Cu", "1a", 0, 0.4538, 0], ["Cr", "1c", 0.5, 1.0709, 0], ["Cr", "1d", 0.5, 0.326, 0.5], ["Zr", "1c", 0.5, 0.557, 0], ["Zr", "1d", 0.5, 0.8336, 0.5], ["S", "2e", 0.2554, 0.83, 0.8149], ["S", "2e", 0.2544, 0.5629, 0.3113], ["S", "2e", 0.2624, 0.3065, 0.7976], ["S", "2e", 0.2696, 0.0846, 0.2959]], "relaxed_in": "r²SCAN", "before_relaxation": {"source": "a calculated one from the Materials Project", "space_group": "P2", "cell": {"a": 5.969, "b": 7.083, "c": 6.071, "beta": 92.52}, "sites": [["Cu", "1a", 0, 0, 0], ["Cu", "1a", 0, 0.4904, 0], ["Cr", "1c", 0.5, 0.9941, 0], ["Cr", "1d", 0.5, 0.2436, 0.5], ["Zr", "1c", 0.5, 0.4782, 0], ["Zr", "1d", 0.5, 0.7586, 0.5], ["S", "2e", 0.2464, 0.7528, 0.8339], ["S", "2e", 0.2526, 0.4862, 0.3329], ["S", "2e", 0.2546, 0.2296, 0.8136], ["S", "2e", 0.2646, 0.0104, 0.3123]]}}, "values": {"formation_energy_eV_per_atom": -1.167, "energy_above_hull_meV_per_atom": 76, "cohesive_energy_eV_per_atom": 4.72, "band_gap_eV": 0.79, "gap_is_direct": false, "least_direct_gap_eV": 1.01, "density_g_per_cm3": 4.26, "volume_Å3_per_atom": 18.67, "magnetic_order": "antiferromagnetic", "kind_of_order_is_decided_in_this_method": true, "net_moment_μB_per_formula_unit": 0.0, "dimensions_of_bonding": 3, "is_polar": true, "nearest_neighbours_Å": {"Cu–S": 2.34, "Cr–S": 2.41, "Zr–S": 2.51}, "neighbours": {"Cu1": "6 S (2 at 2.34, 2 at 2.36 and 2 at 3.06 Å) and 2 Cr at 3.03 Å", "Cu2": "4 S (2 at 2.37 and 2 at 2.41 Å) and 2 Zr at 3.08 Å [CuS₄, with angles of 97, 100, 127 and 142°]", "Cr1 and Cr2": "6 S at 2.41 to 2.46 Å [CrS₆ octahedron, angles 86 to 93°]", "Zr1": "6 S (2 at 2.52, 2 at 2.55 and 2 at 2.62 Å) and 2 Cu at 3.08 Å [ZrS₆ octahedron, angles 82 to 95°]", "Zr2": "6 S (2 at 2.51, 2 at 2.56 and 2 at 2.62 Å) [ZrS₆ octahedron, angles 83 to 95°]", "S1 and S2": "1 Cu at 2.36 to 2.41 Å, 1 Cr at 2.44 to 2.45 Å and 2 Zr at 2.55 to 2.62 Å", "S3": "2 Cu at 2.37 and 3.06 Å, 2 Cr at 2.45 Å and 1 Zr at 2.52 Å", "S4": "1 Cu at 2.34 Å, 2 Cr at 2.41 and 2.46 Å and 1 Zr at 2.51 Å"}, "shortest_distances_of_other_pairs_Å": {"Cu–Cu": 3.28, "Cr–Zr": 3.48, "Cr–Cr": 3.57, "Zr–Zr": 3.65}, "lowest_mixture_of_other_formulas": [{"formula": "CuCr2S4", "space_group": "Fd-3m", "share_of_atoms": 0.5, "formation_energy_eV_per_atom": -0.89, "structure_is_from": "the Materials Project"}, {"formula": "CuZr2S4", "space_group": "Fd-3m", "share_of_atoms": 0.5, "formation_energy_eV_per_atom": -1.546, "structure_is_from": "the Materials Project"}], "energy_above_that_mixture_meV_per_atom": 51}, "notes_on_the_results": {"notes": ["DFT reaches this structure both by itself and after a learned potential has taken the relaxation's first steps. No distortion of lower symmetry was looked for, except any that an order of spins or orbitals brings, so the crystal may be unstable against one.", "The crystal's relaxation moved far from the starting structure.", "Through its 6 S, Cu1 shares faces with 2 Cr, an edge with 1 Cu, and corners with 4 Cr and 8 Zr. Through its 4 S, Cu2 shares edges with 1 Cu and 2 Zr, and corners with 6 Cr and 2 Zr. Through its 6 S, Cr1 shares faces with 2 Cu, edges with 2 Cr and 4 Zr, and corners with 2 Cu. Through its 6 S, Cr2 shares edges with 2 Cr and 4 Zr, and corners with 8 Cu. Through its 6 S, Zr1 shares edges with 2 Cu, 4 Cr and 2 Zr, and corners with 4 Cu. Through its 6 S, Zr2 shares edges with 4 Cr and 2 Zr, and corners with 6 Cu.", "The crystal lies 76 meV per atom above another structure of this formula, one from the Materials Project in space group Imma. That structure has a formation energy of −1.243 eV per atom and 18.8 Å³ per atom, and is listed with 14 atoms in its primitive cell. On its own mesh of k-points, that structure's gap is 0.3 eV in r²SCAN (a full calculation may find another magnetic order, and a gap that differs by about 1 eV).", "Without a U, the gap in r²SCAN of a compound with moments on an open d shell can be several times too narrow."]}, "run_times": {"relaxation_and_ground_state": ["The learned potential PET-OMat, first guess at the structure, which DFT may not use (14 atoms): 17 s on 4 vCPUs (AMD EPYC).", "r²SCAN single point, 9 runs (14 atoms): from 11 s (48 k-points, light settings) to 56 s (60 k-points, spin-polarised, light settings) on 4 vCPUs (Intel Xeon), summing to 3.9 min.", "r²SCAN single point, 16 runs (spin-polarised): from 14 s (28 atoms, 24 k-points, light settings) to 89 s (56 atoms, 15 k-points, light settings) on 16 vCPUs (Intel Xeon), summing to 8.6 min.", "r²SCAN relaxation, 2 runs (14 atoms, spin-polarised): 46 s (36 k-points, 8 steps) and 61 s (90 k-points, 7 steps) on 16 vCPUs (Intel Xeon).", "r²SCAN single point with band energies, 2 runs (28 atoms, 80 k-points, spin-polarised): 1.8 min (bands at 51 k-points) and 3.5 min (bands at 119 k-points) on 16 vCPUs (Intel Xeon).", "Together these used 4.5 vCPU-hours."]}}